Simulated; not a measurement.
{"formula": "TiAl3", "space_group": "I4/mmm", "property": "dilute substitutional solute", "of": {"solute": "Ag"}, "method": {"name": "r²SCAN supercell, relaxed in a fixed cell and corrected for its strain", "program": "dft", "known_error": "In pure non-magnetic metals, plain r²SCAN missed 22 measured heats of solution by 0.13 eV on average and up to 0.5, 32 changes of volume by 0.6 Å³ and up to 3.8, with transition metals' the worst, and 18 bindings with a vacancy by 0.07 eV and up to 0.2, and all three heats at saturation were 0.3 to 0.7 eV too high; no compound was checked."}, "notes": ["One atom of Ag took the place of one of Al or Ti in a supercell of 80 atoms that repeats every 8.6 Å, and the atoms were relaxed in the fixed cell. Each of seven unlike sites was calculated.", "An element's sites are numbered in the order in which the structure lists them."], "structure": {"cell": {"a": 3.853, "c": 33.607}, "sites": [["Ti", "4e", 0, 0, 0.0583], ["Ti", "4e", 0, 0, 0.3135], ["Al", "4c", 0, 0.5, 0], ["Al", "4d", 0, 0.5, 0.25], ["Al", "4e", 0, 0, 0.1873], ["Al", "4e", 0, 0, 0.4377], ["Al", "8g", 0, 0.5, 0.1236]], "relaxed_in": "r²SCAN", "starting_structure": "a calculated one from the Materials Cloud three-dimensional crystals database, as copied in the data set Massive Atomic Diversity"}, "values": {"replaces": "Al", "site": ["Al", "4c", 0, 0.5, 0], "heat_of_solution_from_its_element_eV": 0.34, "chemical_potential_of_the_replaced_atom_for_that_heat_from_its_element_eV": -0.34, "heat_of_solution_at_saturation_eV": 0.34, "change_of_volume_Å3_per_solute_atom": 2.3}, "ground_state": {"method": "r²SCAN", "program": "dft", "energy_above_hull_meV_per_atom": 0, "magnetic_order": "none"}, "notes_on_the_results": {"notes": ["Its heat of solution on Al1 is 0.34 eV, counted from fcc Ag (space group Fm-3m). That is for the growth of the host that favours the solute most, with a chemical potential, counted from the element at 0 K, of −0.34 eV for Al, in equilibrium with solid TiAl₂ from the Materials Project. The heat would be 0.56 eV on Al5, 0.59 eV on Al4, 0.63 eV on Ti2, 0.67 eV on Ti1, 0.69 eV on Al2 and 1.09 eV on Al3, in the growth that favours each. So those differences needn't be site preferences. The Ag prefers the site of Al1 to that of Ti2 by 1.32 eV where the host is grown poorest in Al, and the site of Ti2 to that of Al1 by 0.05 eV where it is poorest in Ti. None of the compounds of Ag that were calculated would form first in that growth, so the heat at saturation is the same. The higher the heat at saturation, the less dissolves.", "With the Ag on Al1, relaxing moves the nearest atoms: 8 Al by 0.03 Å inwards; 4 Ti by 0.08 Å outwards. The Ag stays on the site, and as nearest neighbours has 8 Al at 2.69 to 2.82 Å and 4 Ti at 2.82 Å. By the cell's stress and the host's bulk modulus, each atom of Ag would swell the crystal by 2.3 Å³, or 15% of a mean atom's volume. The Ag has next to no moment.", "On Al5 the Ag would change the volume by +2.4 Å³, and has 8 Al at 2.71 to 2.86 Å and 4 Ti at 2.95 Å. On Al4 it would change the volume by +3.2 Å³, and has 8 Al at 2.78 to 2.85 Å and 4 Ti at 2.81 Å. On Ti2 it would change the volume by +3.3 Å³, and has 12 Al at 2.73 to 2.94 Å. On Ti1 it would change the volume by +4.2 Å³, and has 12 Al at 2.74 to 3.04 Å.", "No site between the atoms was calculated. Each cell was relaxed again after the Ag had been pushed 0.3 Å off its place, so that no symmetry could hold it. That gained no more than 0.02 eV. A lower form may still have been missed. Zero-point motion and the entropy of vibrations are left out."]}, "run_times": {"this_property": ["Choice of a supercell: 3 s on 16 vCPUs (AMD EPYC).", "r²SCAN single point, 17 runs: from 40 s (16 atoms, 700 k-points) to 4.6 min (80 atoms, 140 k-points) on 16 vCPUs (AMD EPYC), summing to 40 min.", "r²SCAN relaxation in a fixed cell, 21 runs (80 atoms, 18 k-points): from 36 s (4 steps) to 1.9 min (5 steps) on 16 vCPUs (AMD EPYC), summing to 24 min.", "Together these used 17 vCPU-hours.", "Its runs, timed or not, include those on the perfect crystal, but not any shared ones behind its elements' energies and its competing phases."]}}